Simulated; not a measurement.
{"formula": "Nd2NiO4", "space_group": "I4/mmm", "property": "altermagnetism and spin splitting", "method": {"name": "r²SCAN+U (U = 2.4 eV on Ni)", "program": "our DFT code", "known_error": "Its classing of a given order agreed with a second analysis for all 137 antiferromagnets in our tests, so it is as sure as the calculated order and structure."}, "notes": ["In the calculated order, spins are opposed in all of the Ni–Ni pairs at 3.83 Å and in none at 5.42 Å. The real crystal's pattern can be another.", "The class leaves out the moments of the 4f electrons that are held in the core, and so holds only while those have no order of their own.", "The remaining notes are on the crystal's structure and ground state.", "Nd is calculated as trivalent, with its 4f electrons held in the core, so their moment and levels are left out. Its PAW file is pslibrary's, regenerated with an added f projector that was set by agreement with VASP.", "In our tests on oxides of divalent Mn or Ni, the gap in r²SCAN with a U was mostly too narrow, by up to 1.8 eV.", "r²SCAN+U can choose the wrong magnetic order, or give one to a crystal that really has none."], "caution": "The crystal's structure or ground state is in some doubt; see the notes after the results.", "structure": {"cell": {"a": 3.832, "c": 12.301}, "sites": [["Nd", "4e", 0, 0, 0.3646], ["Ni", "2a", 0, 0, 0], ["O", "4c", 0, 0.5, 0], ["O", "4e", 0, 0, 0.1776]], "relaxed_in": "r²SCAN+U (U = 2.4 eV on Ni)", "starting_structure": "a calculated one from the Materials Project"}, "values": {"is_altermagnet_without_4f_moments": false, "largest_spin_moment_within_a_sphere_without_4f_moments_μB": 1.58}, "ground_state": {"method": "r²SCAN+U", "program": "our DFT code", "energy_above_hull_meV_per_atom": 46, "magnetic_order_without_4f_moments": "antiferromagnetic"}, "notes_on_the_results": {"notes": ["It isn't an altermagnet, since a translation takes one spin's atoms to the other's, which makes the two spins' bands the same at every k-point. None of the orders that were searched is one.", "The remaining notes are on the crystal's structure and ground state.", "Another structure of this formula, a measured one (COD 1006025) in space group Cmce, lies 17 meV per atom below the crystal."]}}